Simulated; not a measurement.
{"formula": "Sr3FeGe2O9", "space_group": "P-3m1", "property": "phonon spectrum", "method": {"name": "harmonic phonons by finite displacements in r²SCAN+U", "program": "Our DFT code for the forces and phonopy 4.13 for the interpolation, with our own scripts for the force constants and sums", "known_error": "In our tests of r²SCAN, 11 of 136 crystals with a measured structure had an imaginary mode, and in 7 crystals whose lowest mode was at 20i to 73i cm⁻¹, VASP's lay within 9 cm⁻¹ of it."}, "notes": ["The force constants are from frozen waves at 4 distinct wavevectors, on a superlattice that is at least 10 Å across. The softest waves were calculated again with more k-points.", "The electrons are smeared by 0.15 eV, which weakens any anomaly that comes from the Fermi surface.", "The zone's boundary is listed only where a wave doubles the cell.", "r²SCAN can invent an imaginary mode in a magnetic metal: in our test it gave a stable ferromagnet (hcp Co) a large one, in two programs.", "The k-points can move a metal's low modes far: in our tests a denser mesh raised one by half in one metal, and made a large imaginary one real in another.", "The dispersion's lines are in the reciprocal axes of the conventional cell, and run from Γ up to the wave that doubles the primitive cell. A point with * is interpolated, which is least sure for the lowest branches, and can make a real mode imaginary.", "A negative frequency is an imaginary one.", "The remaining notes are on the crystal's structure and ground state.", "r²SCAN+U can choose the wrong magnetic order, or give one to a crystal that really has none."], "caution": "Some of these results are doubtful; see the notes after them.", "values": {"has_imaginary_modes": true, "most_imaginary_frequency_cm-1": -51, "most_imaginary_at": "M", "highest_frequency_cm-1": 776, "optical_frequencies_at_gamma_cm-1": [132, 133, 133, 134, 134, 140, 156, 156, 159, 163, 163, 170, 173, 173, 179, 246, 256, 256, 275, 275, 283, 283, 286, 298, 300, 314, 314, 358, 358, 401, 401, 408, 409, 409, 438, 442, 442, 599, 604, 604, 640, 776], "frequencies_at_zone_boundary_cm-1": {"M": [-51, 114, 117, 118, 123, 124, 127, 135, 137, 140, 150, 180, 197, 204, 213, 217, 222, 229, 234, 241, 245, 274, 275, 278, 286, 306, 308, 314, 317, 318, 329, 344, 357, 363, 375, 416, 454, 465, 501, 536, 542, 571, 587, 724, 743], "A": [69, 69, 87, 87, 92, 94, 94, 135, 135, 156, 157, 157, 176, 176, 192, 194, 194, 209, 242, 242, 246, 263, 271, 271, 275, 289, 289, 306, 306, 322, 323, 323, 335, 335, 399, 418, 418, 419, 546, 546, 546, 572, 572, 685, 774], "L": [104, 124, 125, 126, 126, 127, 131, 141, 152, 154, 165, 165, 169, 170, 201, 207, 207, 219, 242, 257, 268, 269, 280, 284, 293, 297, 304, 305, 308, 320, 337, 352, 363, 372, 423, 424, 448, 449, 450, 514, 543, 594, 598, 700, 754]}, "dispersion_cm-1": {"(ζ, 0, 0)": {"ζ = 0": [0, 0, 0, 132, 133, 133, 134, 134, 140, 156, 156, 159, 163, 163, 170, 173, 173, 179, 246, 256, 256, 275, 275, 283, 283, 286, 298, 300, 314, 314, 358, 358, 401, 401, 408, 409, 409, 438, 442, 442, 599, 604, 604, 640, 776], "ζ = 1/4*": [65, 71, 117, 124, 126, 131, 140, 142, 144, 144, 175, 177, 179, 180, 184, 195, 214, 222, 239, 242, 246, 259, 268, 275, 280, 293, 307, 312, 319, 327, 332, 343, 373, 373, 400, 405, 432, 443, 487, 490, 561, 581, 594, 688, 768], "ζ = 1/2": [-51, 114, 117, 118, 123, 124, 127, 135, 137, 140, 150, 180, 197, 204, 213, 217, 222, 229, 234, 241, 245, 274, 275, 278, 286, 306, 308, 314, 317, 318, 329, 344, 357, 363, 375, 416, 454, 465, 501, 536, 542, 571, 587, 724, 743]}, "(ζ, ζ, 0)": {"ζ = 0": [0, 0, 0, 132, 133, 133, 134, 134, 140, 156, 156, 159, 163, 163, 170, 173, 173, 179, 246, 256, 256, 275, 275, 283, 283, 286, 298, 300, 314, 314, 358, 358, 401, 401, 408, 409, 409, 438, 442, 442, 599, 604, 604, 640, 776], "ζ = 1/3*": [107, 107, 115, 120, 122, 122, 122, 143, 143, 149, 159, 159, 175, 188, 188, 194, 240, 240, 254, 265, 265, 265, 293, 293, 295, 295, 300, 308, 320, 320, 343, 352, 352, 369, 408, 408, 443, 443, 452, 479, 592, 592, 599, 731, 731], "ζ = 1/2": [-51, 114, 117, 118, 123, 124, 127, 135, 137, 140, 150, 180, 197, 204, 213, 217, 222, 229, 234, 241, 245, 274, 275, 278, 286, 306, 308, 314, 317, 318, 329, 344, 357, 363, 375, 416, 454, 465, 501, 536, 542, 571, 587, 724, 743]}, "(0, 0, ζ)": {"ζ = 0": [0, 0, 0, 132, 133, 133, 134, 134, 140, 156, 156, 159, 163, 163, 170, 173, 173, 179, 246, 256, 256, 275, 275, 283, 283, 286, 298, 300, 314, 314, 358, 358, 401, 401, 408, 409, 409, 438, 442, 442, 599, 604, 604, 640, 776], "ζ = 1/4*": [47, 47, 88, 111, 111, 117, 117, 118, 133, 149, 154, 154, 173, 174, 174, 184, 184, 217, 246, 256, 256, 273, 273, 273, 279, 282, 282, 309, 309, 317, 336, 336, 357, 357, 405, 413, 413, 429, 502, 502, 564, 594, 594, 670, 775], "ζ = 1/2": [69, 69, 87, 87, 92, 94, 94, 135, 135, 156, 157, 157, 176, 176, 192, 194, 194, 209, 242, 242, 246, 263, 271, 271, 275, 289, 289, 306, 306, 322, 323, 323, 335, 335, 399, 418, 418, 419, 546, 546, 546, 572, 572, 685, 774]}}, "density_of_states": {"bin_width_cm-1": 40, "percent_of_modes": [0, 1, 5, 17, 10, 7, 11, 12, 9, 4, 6, 4, 2, 1, 6, 0, 0, 2, 1, 1], "percent_imaginary": "<0.1"}, "mean_frequency_cm-1": null, "zero_point_energy_meV_per_atom": null, "vibrational_entropy_J_per_K_mol_atoms": null, "isochoric_heat_capacity_J_per_K_mol_atoms": null}, "structure": {"cell": {"a": 5.41, "c": 6.653}, "sites": [["Sr", "1a", 0, 0, 0], ["Sr", "2d", "1/3", "2/3", 0.3365], ["Fe", "1b", 0, 0, 0.5], ["Ge", "2d", "1/3", "2/3", 0.8369], ["O", "3e", 0.5, 0, 0], ["O", "6i", 0.1699, 0.8301, 0.6697]], "relaxed_in": "r²SCAN+U (U = 2.5 eV on Fe)", "starting_structure": "a calculated one from the Alexandria database"}, "ground_state": {"method": "r²SCAN+U", "program": "our DFT code", "energy_above_hull_meV_per_atom": 73, "magnetic_order": "ferromagnetic"}, "notes_on_the_results": {"notes": ["There are imaginary modes at 1 of the 4 wavevectors that were calculated. The lowest calculated mode is 51i cm⁻¹ at M. It has 83% of its kinetic energy on O. O moves furthest. So the crystal, as calculated, would distort at 0 K, unless zero-point motion prevents it. Heat can make such a structure stable, which harmonic phonons can't show.", "The sums over the modes don't count as values, since they need every mode to be real. With every imaginary mode taken as a real one of the same size, the sums over the zone give a mean frequency of 299 cm⁻¹, a zero-point energy of 55.6 meV per atom, and at 298 K an entropy of 21.9 and a heat capacity of 20.6 J/(K·mol of atoms). The lowest gap in the spectrum runs from 604 to 640 cm⁻¹.", "It's calculated as a metal, without LO–TO splitting, so if the real crystal has a gap, the top of each band of modes may be too low.", "The forces are those of its calculated ferromagnetic order at 0 K.", "The remaining notes are on the crystal's structure and ground state.", "The ground state's Fermi level lies about 0.4 eV below a gap of about 1.7 eV, with 1 hole between them for every 15 atoms.", "The crystal comes out as a metal with its U, which suits insulators: a U favours moments, and an order of charges or orbitals that would open a gap can be missed."]}, "run_times": {"this_property": ["Our DFT code, r²SCAN+U single point, 69 runs (spin-polarised): from 15 s (15 atoms, 288 k-points) to 6.5 min (30 atoms, 400 k-points) on 16 vCPUs, summing to 2.2 h.", "phonopy, phonon spectrum and thermal properties from given force constants (15 atoms): 3 s on 4 vCPUs (Intel Xeon).", "phonopy, phonon density of states from given force constants (15 atoms): 2 s on 4 vCPUs (Intel Xeon).", "phonopy, phonon dispersion from given force constants (15 atoms): 2 s on 4 vCPUs (Intel Xeon).", "Together these used 34 vCPU-hours."]}}